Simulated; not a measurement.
{"formula": "ScZrTaO6", "space_group": "P4_2nm", "property": "Seebeck coefficient against doping and temperature", "of": {"carriers": "electrons"}, "method": {"name": "Boltzmann equation at a constant relaxation time, on r²SCAN's bands with spin–orbit coupling", "program": "The DFT code and BoltzTraP2 26.3.1", "known_error": "In our only tests with gaps over 1 eV in r²SCAN, on three oxides and TiCoSb, whose gaps reach 2.2 eV, it fell short of all 14 measured coefficients, typically by a third. Our checks add no k-points between the lines that a note describes, so a value can occasionally be off by several times what they show, above all where many bands cross near an edge, as in a supercell."}, "notes": ["Each mass is that of one parabolic band with as many electrons and the same conductivity or Seebeck coefficient.", "The values without an axis are for grains of all orientations side by side.", "While one sign of carrier conducts, the coefficient depends on how the relaxation time changes with energy, and not on its length. The second set of values has scattering in proportion to the density of states, which in doped crystals missed measurements by more, nearly always falling short, and sometimes had the wrong sign.", "Doping only moves the Fermi level in the static crystal's bands, which is crude at 10²¹ per cm³. Phonon drag and polarons are left out, and whether the crystal can be so doped or so heated isn't calculated.", "The remaining notes are on the crystal's structure and ground state.", "In a wide-gap oxide of Ti, V, Nb, Ta, Mo or W, the gap in r²SCAN is typically 0 to 15% below the measured edge of absorption, by our tests."], "caution": "Some of these results are doubtful; see the notes after them.", "values": {"net_doping_per_cm3": [1e+18, 1e+19, 1e+20, 1e+21], "seebeck_coefficient_microvolt_per_K": {"300 K": [-698, -500, -304, -125], "600 K": [-777, -578, -381, -188], "900 K": [-815, -617, -418, -222]}, "seebeck_coefficient_with_scattering_by_density_of_states_microvolt_per_K": {"300 K": [-652, -454, -259, -93], "600 K": [-740, -541, -344, -157], "900 K": [-784, -585, -388, -194]}, "seebeck_coefficient_by_axis_microvolt_per_K": {"a": {"300 K": [-701, -503, -307, -136], "600 K": [-792, -594, -396, -205], "900 K": [-831, -632, -434, -238]}, "c": {"300 K": [-696, -498, -301, -117], "600 K": [-764, -566, -368, -173], "900 K": [-800, -601, -403, -206]}}, "conductivity_over_relaxation_time_1e18_per_ohm_m_s": {"300 K": [0.014, 0.14, 1.4, 13], "600 K": [0.012, 0.12, 1.2, 11], "900 K": [0.01, 0.1, 1.0, 9.8]}, "conductivity_over_relaxation_time_by_axis_1e18_per_ohm_m_s": {"a": {"300 K": [0.009, 0.09, 0.88, 8.1], "600 K": [0.0082, 0.081, 0.81, 7.9], "900 K": [0.0076, 0.076, 0.76, 7.4]}, "c": {"300 K": [0.025, 0.25, 2.4, 22], "600 K": [0.02, 0.2, 1.9, 18], "900 K": [0.016, 0.16, 1.6, 15]}}, "fermi_level_above_the_conduction_band_bottom_eV": {"300 K": [-0.15, -0.09, -0.03, 0.05], "600 K": [-0.35, -0.23, -0.11, 0.02], "900 K": [-0.58, -0.4, -0.22, -0.03]}, "conductivity_mass_in_electron_masses": {"300 K": [2.0, 2.0, 2.0, 2.2], "600 K": [2.4, 2.4, 2.4, 2.5], "900 K": [2.7, 2.7, 2.7, 2.9]}, "seebeck_mass_in_electron_masses": {"300 K": [4.9, 4.9, 4.9, 4.8], "600 K": [4.5, 4.5, 4.5, 4.3], "900 K": [4.0, 4.0, 4.0, 3.9]}, "highest_power_factor_over_relaxation_time_1e10_W_per_m_K2_s": {"300 K": 21, "600 K": 40, "900 K": 48}, "doping_at_that_power_factor_per_cm3": {"300 K": 7e+20, "600 K": 1e+21, "900 K": 1e+21}, "seebeck_coefficient_at_that_power_factor_microvolt_per_K": {"300 K": -155, "600 K": -188, "900 K": -222}, "gap_of_these_bands_eV": 3.8}, "structure": {"cell": {"a": 4.799, "c": 9.518}, "sites": [["Sc", "2a", 0, 0, 0], ["Zr", "2a", 0, 0, 0.333], ["Ta", "2a", 0, 0, 0.6671], ["O", "4c", 0.1907, 0.1907, 0.5089], ["O", "4c", 0.1918, 0.1918, 0.8252], ["O", "4c", 0.205, 0.205, 0.1688]], "relaxed_in": "r²SCAN", "starting_structure": "a calculated one from the Alexandria database"}, "ground_state": {"method": "r²SCAN", "program": "dft", "energy_above_hull_meV_per_atom": 37, "magnetic_order": "none"}, "notes_on_the_results": {"notes": ["The bands have a gap of 3.80 eV, against a gap of 3.83 eV without spin–orbit coupling.", "Within 0.3 eV of their bottom, the conduction bands have minima at a point near k = (0.26, 0.05, 0) (one valley, in one spin–orbit branch), at a point near k = (0.26, 0, 0) (4 valleys, in one spin–orbit branch, 0.02 eV higher), at R (2 valleys, 0.05 eV higher), at R (2 valleys, 0.14 eV higher) and further off at other points. Here k is in the reciprocal axes of the conventional cell. Valleys with a barrier of under 15 meV between them count as one. Where the coupling parts the spins, a valley that is named for a point may lie beside it. Where two bands cross, the interpolation can make the crossing look like a valley.", "The sums count the calculated bands' states within 1.2 eV of the band edges, with BoltzTraP2's limit on the Fermi function's argument (fd._FD_XMAX) set to 60. For the second set, our script finds the mean squared velocity at each energy in bins of 0.005 meV, on up to eight randomly shifted k-meshes.", "BoltzTraP2 interpolated the bands from 347 k-points that symmetry leaves distinct, and misses further points near the edges by about 1 meV. The crystal's lattice planes lie up to 9.5 Å apart, so each k-point near a band edge was put on a line of 12 across the zone, at right angles to those planes. As a check, the sums were repeated with lines of half as many, and with a Fourier series that is smoother from one line to the next, each time with other random shifts. That changes the given tables of Seebeck coefficients and conductivities by 1% or less, with a coefficient's size taken as at least 86 μV/K and at most 500.", "The highest power factor is sought among the dopings of 10¹⁷ to 10²¹ per cm³ that give the coefficient the carriers' own sign, and leave the Fermi level within 0.5 eV of the gap. At 600 and 900 K it is still rising at one of those limits."]}, "run_times": {"this_property": ["r²SCAN+SOC single point with band energies, 3 runs (18 atoms, 75 k-points): from 12 s (bands at 30 k-points) to 2.3 min (bands at 130 k-points) on 16 vCPUs, summing to 2.8 min.", "r²SCAN+SOC single point with band energies (18 atoms, 75 k-points, bands at 217 k-points): 2.7 min on 16 vCPUs (Intel Xeon).", "BoltzTraP2, band interpolation and Boltzmann transport, 3 runs (18 atoms, 32 bands): from 55 s to 65 s (both of those: 347 irreducible k-points) on 4 vCPUs (AMD EPYC), summing to 3.0 min.", "BoltzTraP2, band interpolation and search for valleys (18 atoms, 32 bands, 136 irreducible k-points): 3 s on 4 vCPUs (AMD EPYC).", "Together these used 1.7 vCPU-hours."]}}